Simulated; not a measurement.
{"formula": "BaCr2(P2O7)2", "space_group": "P-1", "property": "magnetic ordering temperature, exchange couplings and magnons", "method": {"name": "r²SCAN+U (U = 1 eV on Cr) fit to collinear orders' energies, with a classical Monte Carlo", "program": "The DFT code and UppASD 6.0.2", "known_error": "On oxides and fluorides with a U it was mostly too low, and came within a quarter of the measured ordering temperature for 7 of 9 in our first test but only 1 of 11 in a second, where it gave 0.1 to 2 times the measured one, and it was far too high for a ferromagnetic iodide."}, "notes": ["The couplings are from the energies of collinear orders, with the relaxed crystal held. 26 runs were made, in cells of up to 42 atoms. The k-meshes have 18 to 45 points.", "The magnons are from linear spin-wave theory without anisotropy.", "The Curie–Weiss temperature is much rougher than an ordering temperature, and can have the wrong sign where couplings compete.", "A coupling's neighbours are the number of such pairs that an atom of its first site has, on average.", "With the same couplings, quantum spins S would have mean-field and Curie–Weiss temperatures (S + 1)/S times as large as these classical ones.", "With a U the couplings and magnons may still be too strong. Classical spins order too low, which can hide that in the temperature.", "The remaining notes are on the crystal's structure and ground state.", "In our tests on oxides, the gap in r²SCAN with a U missed measured ones by 0.5 eV on average, and was about as often too wide as too narrow.", "r²SCAN+U can choose the wrong magnetic order, or give one to a crystal that really has none."], "values": {"neel_temperature_K": 7.9, "mean_field_temperature_K": 12, "curie_weiss_temperature_K": 3.5, "model_keeps_the_order": true, "magnon_bandwidth_meV": 3.1, "fastest_magnon_speed_km_per_s": 0.71, "slowest_magnon_speed_km_per_s": 0.34, "mean_spins_with_what_they_induce_μB": {"Cr": 3.0}, "chief_couplings": [{"pair": "Cr–Cr", "distance_Å": 4.77, "neighbours": 1, "spins": "parallel", "J_meV": 0.14}, {"pair": "Cr–Cr", "distance_Å": 5.01, "neighbours": 1, "spins": "parallel", "J_meV": 0.13}, {"pair": "Cr–Cr", "distance_Å": 5.07, "neighbours": 1, "spins": "opposed", "J_meV": -0.07}, {"pair": "Cr–Cr", "distance_Å": 5.28, "neighbours": 1, "spins": "opposed", "J_meV": -0.99}, {"pair": "Cr–Cr", "distance_Å": 5.62, "neighbours": 1, "spins": "parallel", "J_meV": 0.01}, {"pair": "Cr–Cr", "distance_Å": 6.15, "neighbours": 2, "spins": "parallel", "J_meV": 0.47}, {"pair": "Cr–Cr", "distance_Å": 6.2, "neighbours": 2, "spins": "parallel", "J_meV": 0.38}, {"pair": "Cr–Cr", "distance_Å": 7.04, "neighbours": 1, "spins": "opposed", "J_meV": -0.05}, {"pair": "Cr–Cr", "distance_Å": 7.37, "neighbours": 1, "spins": "parallel", "J_meV": -0.01}, {"pair": "Cr–Cr", "distance_Å": 7.47, "neighbours": 2, "spins": "parallel", "J_meV": 0.01}, {"pair": "Cr–Cr", "distance_Å": 7.7, "neighbours": 1, "spins": "opposed", "J_meV": 0.0}, {"pair": "Cr–Cr", "distance_Å": 7.81, "neighbours": 2, "spins": "opposed", "J_meV": 0.01}, {"pair": "Cr–Cr", "distance_Å": 8.92, "neighbours": 2, "spins": "opposed", "J_meV": 0.0}, {"pair": "Cr–Cr", "distance_Å": 9.4, "neighbours": 2, "spins": "opposed", "J_meV": 0.0}]}, "structure": {"cell": {"a": 6.152, "b": 6.2, "c": 7.812, "alpha": 96.53, "beta": 101.63, "gamma": 105.54}, "sites": [["Ba", "1a", 0, 0, 0], ["Cr", "2i", 0.3747, 0.6916, 0.2264], ["P", "2i", 0.181, 0.4618, 0.805], ["P", "2i", 0.4823, 0.2472, 0.3355], ["O", "2i", 0.0686, 0.6842, 0.2702], ["O", "2i", 0.2138, 0.6395, 0.9675], ["O", "2i", 0.2573, 0.6017, 0.6557], ["O", "2i", 0.3156, 0.3649, 0.2386], ["O", "2i", 0.3296, 0.3026, 0.8397], ["O", "2i", 0.4315, 0.0194, 0.2155], ["O", "2i", 0.4664, 0.2327, 0.5226]], "relaxed_in": "r²SCAN+U (U = 1 eV on Cr)", "starting_structure": "a calculated one from the Materials Project"}, "ground_state": {"method": "r²SCAN+U", "program": "dft", "energy_above_hull_meV_per_atom": 0, "magnetic_order": "antiferromagnetic"}, "notes_on_the_results": {"notes": ["They are fitted to E = −Σ J e·e over pairs of unit vectors, so a positive J favours parallel spins. There are 15 couplings, out to 9.4 Å, which take in those of longer bonds. Of the couplings, 1 is too small to tell from none, and taken as none. The fit has no separate term for 4 bonds within that reach. The fit misses the energies by 0.00 meV per spin, where those energies span 2.8 meV per spin.", "All of one atom's couplings add up to: Cr +3.05 meV. In such a sum each counts as positive where it favours this order. In the model, parallel spins lie 1.1 meV per spin above this order, with the structure held.", "In the model this order is stable against every small turn, so no spiral, canting or other order lies lower."]}, "run_times": {"this_property": ["r²SCAN+U single point, 26 runs (spin-polarised): from 13 s (21 atoms, 45 k-points) to 62 s (42 atoms, 24 k-points) on 16 vCPUs, summing to 16 min.", "UppASD, classical Heisenberg Monte Carlo temperature scan with the model's ground state and spin waves (4 spins and 40 couplings per cell, supercells of some thousands of spins): 27 s on 16 vCPUs (AMD EPYC).", "Together these used 4.4 vCPU-hours."]}}